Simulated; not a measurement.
{"formula": "MgV3O8", "space_group": "Cm", "property": "relaxed structure and formation energy", "method": {"name": "r²SCAN+U (U = 1 eV on V)", "program": "dft", "known_error": "On oxides and halides with a U in our tests, it missed measured formation enthalpies by 0.03 eV per atom and volumes by 1% on average. Its competing phases and elements may have used any of our builds. Put on one zero, their energies agreed within 0.13 meV per atom in nine of ten, but about one magnetic run in fifty ended in another state."}, "notes": ["A learned potential took the relaxation's first steps, and DFT finished it. No distortion of lower symmetry was looked for, except any that an order of spins or orbitals brings, so the crystal may be unstable against one.", "The hull is built from a list of measured and predicted phases of these elements, in the same method. Most of those were relaxed by a learned potential and then loosely by DFT, which in a few left the potential's cell as it was.", "The energies of the metals with a U, and of O₂, F₂ and Cl₂, each have a shift that is fitted to measured formation enthalpies.", "A label such as V1 counts that element's sites, in the structure's order.", "The formation energy is relative to hcp Mg, V's fitted energy and O₂'s fitted energy.", "In our tests on six oxides and oxyhalides of Ti or V with one d electron, the gap in r²SCAN with a U was 0.1 to 0.7 eV too narrow in three, but about 0.8 too wide in the three whose measured gaps are only 0.1 to 0.2 eV.", "r²SCAN+U can choose the wrong magnetic order, or give one to a crystal that really has none.", "A U can give moments to a compound with one d electron that really has none, as it does the metal SrVO₃, and VO₂, whose ions really pair."], "caution": "Some of these results are doubtful; see the notes after them.", "structure": {"cell": {"a": 12.037, "b": 3.695, "c": 6.428, "beta": 106.34}, "sites": [["Mg", "2a", 0, 0, 0], ["V", "2a", 0.106, 0, 0.581], ["V", "2a", 0.304, 0, 0.0301], ["V", "2a", 0.409, 0, 0.6057], ["O", "2a", 0.0718, 0, 0.3203], ["O", "2a", 0.1598, 0, 0.9578], ["O", "2a", 0.2557, 0, 0.6601], ["O", "2a", 0.3478, 0, 0.3221], ["O", "2a", 0.4465, 0, 0.9318], ["O", "2a", 0.573, 0, 0.6205], ["O", "2a", 0.826, 0, 0.0238], ["O", "2a", 0.9505, 0, 0.6477]], "relaxed_in": "r²SCAN+U (U = 1 eV on V)", "before_relaxation": {"source": "a calculated one from the Alexandria database", "space_group": "Cm", "cell": {"a": 12.281, "b": 3.768, "c": 6.475, "beta": 106.47}, "sites": [["Mg", "2a", 0, 0, 0], ["V", "2a", 0.1062, 0, 0.5849], ["V", "2a", 0.3031, 0, 0.0206], ["V", "2a", 0.4105, 0, 0.6041], ["O", "2a", 0.0735, 0, 0.3197], ["O", "2a", 0.1574, 0, 0.9521], ["O", "2a", 0.2568, 0, 0.6646], ["O", "2a", 0.3476, 0, 0.3163], ["O", "2a", 0.448, 0, 0.9304], ["O", "2a", 0.5733, 0, 0.6181], ["O", "2a", 0.8254, 0, 0.0171], ["O", "2a", 0.9506, 0, 0.6447]]}}, "values": {"formation_energy_eV_per_atom": -2.462, "energy_above_hull_meV_per_atom": 66, "band_gap_eV": 0.54, "gap_is_direct": false, "least_direct_gap_eV": 0.8, "density_g_per_cm3": 3.69, "volume_Å3_per_atom": 11.43, "magnetic_order": "ferromagnetic", "kind_of_order_is_decided_in_this_method": false, "net_moment_μB_per_formula_unit": 1.0, "dimensions_of_bonding": 3, "is_polar": true, "nearest_neighbours_Å": {"V–O": 1.61, "Mg–O": 1.96}, "neighbours": {"Mg": "6 O at 1.96 to 2.17 Å", "V1 and V2": "6 O (5 at 1.61 to 2.03 and 1 at 2.28 to 2.32 Å) [VO₆ octahedron, uneven bonds, angles 70 to 108°]", "V3": "6 O at 1.76 to 2.02 Å [VO₆ octahedron, uneven bonds, angles 76 to 101°]", "O1": "1 V at 1.61 Å and 1 Mg at 2.00 Å", "O2": "2 V at 1.67 and 2.32 Å and 1 Mg at 2.02 Å", "O3": "3 V (1 at 1.73, 1 at 1.97 and 1 at 2.28 Å, the nearest two 154° apart)", "O4": "2 V at 1.76 and 1.80 Å (173° apart)", "O5": "2 Mg at 1.96 Å and 2 V at 1.99 and 2.02 Å", "O6": "3 V (2 at 1.92 and 1 at 1.95 Å)", "O7": "2 V at 1.87 Å (163° apart) and 1 Mg at 2.14 Å", "O8": "3 V (2 at 1.91 and 1 at 2.03 Å) and 1 Mg at 2.17 Å"}, "shortest_distances_of_other_pairs_Å": {"Mg–V": 3.04, "V–V": 3.05, "Mg–Mg": 3.69}, "lowest_mixture_of_other_formulas": [{"formula": "MgV2O6", "space_group": "C2/c", "share_of_atoms": 0.75, "formation_energy_eV_per_atom": -2.549, "structure_is_by_analogy": true}, {"formula": "VO2", "space_group": "P2_1/c", "share_of_atoms": 0.25, "formation_energy_eV_per_atom": -2.465, "structure_is_from": "our own calculations"}], "energy_above_that_mixture_meV_per_atom": 66}, "measured": ["Measured on MgV3O8 (orthorhombic): density 3.39 g/cm³."], "notes_on_the_results": {"notes": ["Through its 6 O, Mg shares edges with 5 V, and corners with 2 Mg (Mg–O–Mg 140°) and 2 V. Through its 6 O, V1 shares edges with 1 Mg and 3 V, and corners with 1 Mg and 3 V (V–O–V 148 to 154°). Through its 6 O, V2 shares edges with 2 Mg and 2 V, and corners with 1 Mg and 3 V (V–O–V 163 to 173°). Through its 6 O, V3 shares edges with 2 Mg and 3 V, and corners with 4 V (V–O–V 150 to 173°).", "Another structure of this formula, one from the Materials Project in space group P2_1/c, lies 63 meV per atom below the crystal. That structure has a formation energy of −2.525 eV per atom and 12.4 Å³ per atom, and is listed with 48 atoms in its primitive cell. On its own mesh of k-points, that structure's gap is 1.6 eV in r²SCAN+U (a full calculation may find another magnetic order, and a gap that differs by about 1 eV).", "The MgV₂O₆ in the mixture lies 12 meV per atom below a measured form, which is in space group C2/m (COD 1522587).", "The magnetic order is undecided, since the lowest states are too close to rank with confidence.", "Occupations of the d shells' natural orbitals, out of 1 for each spin, with U = 1 eV on V: V1, majority 0.38, 0.34 × 2, 0.32, 0.30 and minority 0.36, 0.33, 0.30, 0.29, 0.22; V2, majority 0.38, 0.33, 0.31, 0.30, 0.27 and minority 0.38, 0.33, 0.30 × 2, 0.24; V3, majority 0.91, 0.35, 0.30, 0.28, 0.23 and minority 0.31, 0.28, 0.19 × 2, 0.11.", "The electrons with a U may settle in several states, and this is the lowest that a search found in this cell.", "The band gap is indirect, from a point near k = (0.03, 0.47, 0.35) to the zone-boundary point k = (1, 0, 0). Both edges of the gap belong to the majority spin. The least direct gap within one spin lies at a point near k = (0.46, 0, −0.57). Here k is in the reciprocal axes of the conventional cell."]}, "run_times": {"relaxation_and_ground_state": ["The learned potential PET-OMat, first guess at the structure, which DFT may not use (12 atoms): 9 s on 4 vCPUs (Intel Xeon).", "r²SCAN+U single point, 6 runs (12 atoms): from 10 s (96 k-points, light settings) to 28 s (72 k-points, spin-polarised) on 4 vCPUs (AMD EPYC), summing to 1.9 min.", "r²SCAN+U single point, 9 runs (spin-polarised): from 10 s (12 atoms, 192 k-points, light settings) to 71 s (48 atoms, 48 k-points, light settings) on 16 vCPUs, summing to 3.5 min.", "r²SCAN+U search for the lowest filling of the orbitals, 2 runs (12 atoms, 16 k-points, spin-polarised, light settings): 11 to 30 s each on 4 vCPUs (AMD EPYC).", "r²SCAN+U relaxation (12 atoms, 135 k-points, spin-polarised, 8 steps): 26 s on 16 vCPUs (AMD EPYC).", "r²SCAN+U single point with band energies, 2 runs (12 atoms, 288 k-points, spin-polarised): 23 s (bands at 56 k-points) and 29 s (bands at 283 k-points) on 16 vCPUs (AMD EPYC).", "Together these used 88 vCPU-minutes."]}}